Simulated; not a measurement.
{"formula": "BaMnO4", "space_group": "P2_12_12_1", "property": "magnetic ground state among collinear orders", "method": {"name": "r²SCAN+U (U = 1.7 eV on Mn)", "program": "dft", "known_error": "On oxides and halides with a U in our tests, it told rightly whether a magnet has a net moment or is an antiferromagnet in 158 of 184, missed measured ordered moments by 0.3 μB on average, and gave an order to 10 of 11 that really have none. Its competing phases and elements may have used any of our builds. Put on one zero, their energies agreed within 0.13 meV per atom in nine of ten, but about one magnetic run in fifty ended in another state."}, "notes": ["The moments are spins alone, and a site's is that within a sphere whose radius is about 0.4 of its atom's shortest bond.", "In our tests on oxides, the gap in r²SCAN with a U missed measured ones by 0.5 eV on average, and was about as often too wide as too narrow.", "With a U, an order of the d orbitals can distort a crystal far more than it really does."], "caution": "Some of these results are doubtful; see the notes after them.", "structure": {"cell": {"a": 5.485, "b": 7.324, "c": 9.106}, "sites": [["Ba", "4a", 0.248, 0.0969, 0.183], ["Mn", "4a", 0.2477, 0.4424, 0.5574], ["O", "4a", 0.0079, 0.4299, 0.0803], ["O", "4a", 0.0078, 0.5729, 0.5856], ["O", "4a", 0.2428, 0.372, 0.3882], ["O", "4a", 0.2472, 0.2823, 0.6814]], "relaxed_in": "r²SCAN+U (U = 1.7 eV on Mn)", "starting_structure": "a calculated one from the Materials Project"}, "values": {"magnetic_order": "ferromagnetic", "kind_of_order_is_decided_in_this_method": true, "net_moment_μB_per_formula_unit": 1.0, "magnetisation_T": 0.13, "site_moments_μB": {"Mn": 0.83}, "list_of_orders": [{"order": "parallel spins", "energy_meV_per_magnetic_atom": 0}, {"order": "spins opposed in half of the Mn–Mn pairs at 4.07 Å, all at 4.63 Å and none at 7.32 Å", "energy_meV_per_magnetic_atom": 4.0}, {"order": "spins opposed in half of the Mn–Mn pairs at 4.07 Å, half at 4.63 Å and none at 7.32 Å", "energy_meV_per_magnetic_atom": 4.3}, {"order": "spins opposed in half of the Mn–Mn pairs at 4.07 Å, all at 4.63 Å and all at 7.32 Å", "energy_meV_per_magnetic_atom": 4.4}, {"order": "spins opposed in all of the Mn–Mn pairs at 4.07 Å, half at 4.63 Å and all at 7.32 Å", "energy_meV_per_magnetic_atom": 5.8}]}, "ground_state": {"method": "r²SCAN+U", "program": "dft", "energy_above_hull_meV_per_atom": 69}, "notes_on_the_results": {"notes": ["By their coarse meshes of k-points, the list's energies can be several meV off.", "The crystal's relaxation began in space group Pnma with 24 atoms in the primitive cell, and didn't keep that symmetry.", "This is the lowest state found from 20 collinear starts. The list's distances and energies, per Mn, are from rougher runs with fewer k-points, on the structure relaxed from parallel spins. With the two compared states relaxed and with the full k-points, the best other state lies 3.8 meV per Mn higher. The list leaves out further states, from +4.7 up.", "The electrons with a U may settle in several states, and this is the lowest that a search found in this cell. The orbitals with a U have less symmetry than the starting structure, and the atoms were free to follow."]}}